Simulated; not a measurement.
{"formula": "Tl2ZrI2Cl4", "space_group": "C2/m", "property": "band gap", "method": {"name": "HSE06, without phonons or spin–orbit coupling, but for the values that name the coupling", "program": "dft", "known_error": "In our tests on ten halides of Tl or Pb, HSE06 without spin–orbit coupling missed the measured gap by 0.3 eV on average, either way."}, "notes": ["The change that spin–orbit coupling makes to the gap is from HSE06 made self-consistent with it.", "In our tests on five halides of Tl or Pb, HSE06's gap with the coupling was 0.4 to 1.0 eV narrower than the measured one.", "Coordinates of k are in the reciprocal axes of the conventional cell."], "values": {"band_gap_eV": 3.23, "gap_type": "indirect", "valence_top_at": "zone-boundary point k = (1, 0, −0.5)", "conduction_bottom_at": "Γ", "least_direct_gap_eV": 3.43, "least_direct_gap_at": "zone-boundary point k = (1, 0, −0.5)", "band_gap_with_spin_orbit_eV": 3.05, "least_direct_gap_with_spin_orbit_eV": 3.25}, "structure": {"cell": {"a": 13.328, "b": 7.09, "c": 7.229, "beta": 123.53}, "sites": [["Tl", "4i", 0.2483, 0, 0.8036], ["Zr", "2a", 0, 0, 0], ["I", "4i", 0.2569, 0, 0.3258], ["Cl", "8j", 0.0285, 0.2434, 0.7913]], "relaxed_in": "r²SCAN+rVV10", "starting_structure": "a calculated one from the Alexandria database"}, "ground_state": {"method": "r²SCAN+rVV10", "program": "dft", "energy_above_hull_meV_per_atom": 10, "band_gap_eV": 2.65, "band_gap_with_spin_orbit_eV": 2.48, "magnetic_order": "none"}, "run_times": {"this_property": ["HSE06 single point with band energies, 2 runs (9 atoms): 8 s (32 k-points, bands at 4 k-points) and 10 s (16 k-points, bands at 1 k-point) on 16 vCPUs.", "HSE06+SOC single point with band energies (9 atoms, 16 k-points, bands at 1 k-point): 34 s on 16 vCPUs (AMD EPYC).", "Together these used 14 vCPU-minutes."]}}